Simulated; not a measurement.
{"formula": "Rh3IrIn4", "space_group": "P4/mmm", "property": "band gap", "method": {"name": "HSE06, without phonons or spin–orbit coupling", "program": "dft", "known_error": "In our tests HSE06 closed several narrow gaps, of up to 0.3 eV, and an optical one of 0.75 eV. A zero can also be false where the real crystal has a lower symmetry."}, "structure": {"cell": {"a": 3.126, "c": 13.527}, "sites": [["Rh", "1a", 0, 0, 0], ["Rh", "2g", 0, 0, 0.2474], ["Ir", "1b", 0, 0, 0.5], ["In", "2h", 0.5, 0.5, 0.124], ["In", "2h", 0.5, 0.5, 0.3725]], "relaxed_in": "r²SCAN", "starting_structure": "a calculated one from the Alexandria database"}, "values": {"band_gap_eV": 0.0, "band_gap_with_spin_orbit_eV": null}, "ground_state": {"method": "r²SCAN", "program": "dft", "energy_above_hull_meV_per_atom": 19, "band_gap_eV": 0.0, "band_gap_with_spin_orbit_eV": 0.0, "magnetic_order": "none"}, "notes_on_the_results": {"notes": ["HSE06 with spin–orbit coupling wasn't run, since so plain a metal would have no gap with it either."]}, "run_times": {"this_property": ["HSE06 single point with band energies (8 atoms, 144 k-points, bands at 5 k-points): 16 s on 16 vCPUs (AMD EPYC)."]}}